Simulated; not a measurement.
{"formula": "Ba6RhAs2Cl3", "space_group": "C2/m", "property": "effective masses", "method": {"name": "r²SCAN+rVV10 without spin–orbit coupling or phonons, as the bare bands' conductivity masses, averaged over each edge's carriers at 300 K", "program": "The DFT code and BoltzTraP2 26.3.1"}, "notes": ["A carrier's mass is the harmonic mean over directions.", "The distance to the next band is the least at one k-point, among the states within 0.1 eV of the edge.", "Coordinates of k are in the reciprocal axes of the conventional cell.", "The remaining notes are on the crystal's structure and ground state.", "In our tests on compounds of Rh, Ir, Pd, Pt or Au with oxygen or a halogen, the gap in r²SCAN+rVV10 was typically 30 to 50% narrower than HSE06's, which may itself be too wide."], "caution": "Some of these results are doubtful; see the notes after them.", "values": {"electron_mass_mₑ": 3.2, "electron_masses_by_direction_mₑ": {"at 8° from [101]": 2.2, "at 8° from [10−1]": 3.3, "along b": 6.3}, "electron_density_of_states_mass_mₑ": 5.7, "effective_density_of_conduction_states_at_300_K_per_cm3": 3.4e+20, "conduction_bottom_at": "zone-boundary point k = (0.5, 0.5, 0)", "distance_to_the_next_conduction_band_eV": 0.08, "hole_mass_mₑ": 7.8, "hole_masses_by_direction_mₑ": {"along b": 5.9, "along a": 6.6, "normal to the ab plane": 16}, "hole_density_of_states_mass_mₑ": 16, "effective_density_of_valence_states_at_300_K_per_cm3": 1.6e+21, "valence_top_at": "near k = (0.62, 0, −0.42)", "distance_to_the_next_valence_band_eV": 0.0}, "structure": {"cell": {"a": 8.011, "b": 13.876, "c": 7.953, "beta": 109.65}, "sites": [["Ba", "4i", 0.2448, 0, 0.7763], ["Ba", "8j", 0.2356, 0.1602, 0.2261], ["Rh", "2a", 0, 0, 0], ["As", "4g", 0, 0.3333, 0], ["Cl", "2d", 0, 0.5, 0.5], ["Cl", "4h", 0, 0.1675, 0.5]], "relaxed_in": "r²SCAN+rVV10", "starting_structure": "a calculated one from the Alexandria database"}, "ground_state": {"method": "r²SCAN+rVV10", "program": "dft", "energy_above_hull_meV_per_atom": 0, "magnetic_order": "none"}, "notes_on_the_results": {"notes": ["The valence band comes within 0.02 eV of its top at the zone-boundary point k = (0.5, 0.5, 0) too."], "on_the_method": {"known_error": "We have no test on bands as narrow as its electrons' and holes', whose masses depend strongly on the functional, and whose real carriers often hop as small polarons."}}, "run_times": {"this_property": ["r²SCAN+rVV10 single point with band energies, 5 runs (12 atoms, 3×3×3 k-mesh): from 10 s (bands at 46 k-points) to 43 s (bands at 320 k-points) on 16 vCPUs, summing to 98 s.", "r²SCAN+rVV10 single point with band energies (12 atoms, 3×3×3 k-mesh, bands at 1 k-point): 14 s on 4 vCPUs (Intel Xeon).", "BoltzTraP2, band interpolation and Boltzmann transport (12 atoms, 12 bands, 553 irreducible k-points): 7 s on 4 vCPUs (Intel Xeon).", "Together these used 28 vCPU-minutes."]}}